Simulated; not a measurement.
{"series": "Metals through monolayer 1T-PtSe₂ with no defect", "what_changes": "the metal", "about": "These values are gathered from the members' own records, and the series may have further members that aren't given here. A pair of members is compared in the methods that have both. The methods disagree on it if two put it in opposite orders, each by more than any stated margin, and it's otherwise too close to tell if one is within that margin. Signs are counted likewise. A percentage is null where the mean size is within the margin. Agreement between methods doesn't show that they're right.", "quantities": [{"quantity": "the barrier for one neutral atom to pass through, from where it lands on the upper face (0 where it falls into the opening; a low one can hide a deep trap, as it leaves out the energy to get away), in eV", "methods_and_checks": ["Plane-wave PAW DFT in our DFT code, on a neutral, free-standing sheet. r²SCAN+rVV10 (in TaS₂ and NbS₂, rev-vdW-DF2) relaxed the minima and paths, which the learned potential PET-MAD-S 1.6 proposed, and the other functionals are single points at its structures. The barriers are unchecked, as we found no measured one for a metal's passage through a known opening. Against related measurements, mostly on supported sheets or bulk crystals, r²SCAN+rVV10 missed two of our marks. Taking a top under the free atom's energy plus 0.3 eV as passable, it gave 4 of 5 reported outcomes (3 of them inferred with DFT's help), but not the only one that was blocked, Au at bilayer silica. For K on graphene it gave a binding 46% (0.46 eV) stronger, and a height just over 7% lower, than those on graphite, against marks of 25% and 7%. It met our marks on 6 bond lengths in graphene's holes (1.2% off on average; 4 are EXAFS fits of N-doped carbon powders) and on adatoms' sites and magnetism (5 of 6 right, but not Co's site). The search can miss a lower path or minimum. A second one, with other random starts and twice the effort, moved 5 of 58 random cases' barriers by over 0.1 eV: one down by 0.4 eV (53%), and four up by 8 to 14%. Another learned potential led DFT to a barrier over 0.1 eV lower in 2 of 27 (by 4 to 5%), and to such a deeper minimum in 1 of 28 (by 7% of its binding). Cells about twice as large moved 10 barriers by 0.05 eV on average (1.5% of their mean, but 45% of the smallest), and their binding energies by up to 7%, though the cases that depend most on the k-mesh weren't among them. In 4 cases VASP, on the same structures, differed by up to 0.02 eV in the barrier (at most 8%) and up to 0.13 eV in the binding energy (29% of that one)."], "members": [{"member": "Li", "r²SCAN+rVV10": 1.87, "HSE06+rVV10": 1.81, "rev-vdW-DF2": 1.72, "RPBE": 1.61}, {"member": "Na", "r²SCAN+rVV10": 4.14, "HSE06+rVV10": 4.32, "rev-vdW-DF2": 3.79, "RPBE": 3.76}, {"member": "Mg", "note": "A trap lies on the path, out of which the atom has to climb about 1.9 eV in r²SCAN+rVV10, more than the barrier from above. The finer k-mesh moved r²SCAN+rVV10's binding energy from 2.14 to 1.88 eV, so it probably depends on the cell's size too. The finer k-mesh moved r²SCAN+rVV10's barrier from 1.25 to 1.00 eV, so it probably depends on the cell's size too.", "r²SCAN+rVV10": 1.0, "HSE06+rVV10": 1.01, "rev-vdW-DF2": 1.07, "RPBE": 1.02}, {"member": "Al", "note": "From above the atom can stop at a height of 2.8 Å, but a way that never rises more than 0.1 eV above that leads on to a minimum that is 2.14 eV lower, in r²SCAN+rVV10 on the coarser k-mesh. So that minimum is taken as the landing. In its deepest minimum the guest has taken the site of one Pt, which it has pushed 1.6 Å away. That minimum still counts, as that atom keeps at least half of its bonds. The finer k-mesh moved r²SCAN+rVV10's binding energy from 4.45 to 4.18 eV, so it probably depends on the cell's size too.", "r²SCAN+rVV10": 2.27, "HSE06+rVV10": 2.13, "rev-vdW-DF2": 2.14, "RPBE": 2.2}, {"member": "K", "note": "The finer k-mesh moved r²SCAN+rVV10's barrier from 4.61 to 4.90 eV, so it probably depends on the cell's size too. On that mesh the guest leaves a band partly filled, which at this coverage costs an energy that a lone atom wouldn't pay.", "r²SCAN+rVV10": 4.9, "HSE06+rVV10": 4.9, "rev-vdW-DF2": 4.42, "RPBE": 4.32}, {"member": "Ca", "note": "The finer k-mesh moved r²SCAN+rVV10's barrier from 2.20 to 2.49 eV, so it probably depends on the cell's size too.", "r²SCAN+rVV10": 2.49, "HSE06+rVV10": 2.81, "rev-vdW-DF2": 2.0, "RPBE": 1.88}, {"member": "Sc", "note": "A trap lies on the path, out of which the atom has to climb about 1.5 eV in r²SCAN+rVV10, more than the barrier from above. The finer k-mesh moved r²SCAN+rVV10's barrier from 0.19 to 0.30 eV, so it probably depends on the cell's size too.", "r²SCAN+rVV10": 0.3, "HSE06+rVV10": 0.4, "rev-vdW-DF2": 0.2, "RPBE": 0.24}, {"member": "Ti", "note": "From above the atom can stop at a height of 1.1 Å, but a way that never rises more than 0.1 eV above that leads on to a minimum that is 1.33 eV lower, in r²SCAN+rVV10 on the coarser k-mesh. So that minimum is taken as the landing.", "r²SCAN+rVV10": 1.57, "HSE06+rVV10": 1.55, "rev-vdW-DF2": 1.49, "RPBE": 1.68}, {"member": "V", "note": "A trap lies on the path, out of which the atom has to climb about 1.6 eV in r²SCAN+rVV10, more than the barrier from above.", "r²SCAN+rVV10": 0.27, "HSE06+rVV10": 0.22, "rev-vdW-DF2": 0.28, "RPBE": 0.28}, {"member": "Cr", "note": "A trap lies on the path, out of which the atom has to climb about 1.2 eV in r²SCAN+rVV10, more than the barrier from above. In r²SCAN+rVV10 the cell's moment is 6 μB at the upper landing and 2 at the top, so the barrier assumes that the spin changes freely on the way. The finer k-mesh moved r²SCAN+rVV10's barrier from 0.46 to 0.65 eV, so it probably depends on the cell's size too.", "r²SCAN+rVV10": 0.65, "HSE06+rVV10": 1.19, "rev-vdW-DF2": 0.12, "RPBE": 0.22}, {"member": "Mn", "note": "A trap lies on the path, out of which the atom has to climb about 1.4 eV in r²SCAN+rVV10, more than the barrier from above. In r²SCAN+rVV10 the cell's moment is 5 μB at the upper landing and 3 at the top, so the barrier assumes that the spin changes freely on the way. The finer k-mesh moved r²SCAN+rVV10's binding energy from 2.86 to 2.58 eV, so it probably depends on the cell's size too. The finer k-mesh moved r²SCAN+rVV10's barrier from 0.84 to 1.04 eV, so it probably depends on the cell's size too.", "r²SCAN+rVV10": 1.04, "HSE06+rVV10": 1.44, "rev-vdW-DF2": 0.72, "RPBE": 0.76}, {"member": "Fe", "note": "A trap lies on the path, out of which the atom has to climb about 1.2 eV in r²SCAN+rVV10, more than the barrier from above. The finer k-mesh moved r²SCAN+rVV10's barrier from 0.22 to 0.12 eV, so it probably depends on the cell's size too. On that mesh the guest leaves a band partly filled, which at this coverage costs an energy that a lone atom wouldn't pay.", "r²SCAN+rVV10": 0.12, "HSE06+rVV10": 0.05, "rev-vdW-DF2": 0.11, "RPBE": 0.13}, {"member": "Co", "r²SCAN+rVV10": 0.8, "HSE06+rVV10": 0.89, "rev-vdW-DF2": 0.72, "RPBE": 0.88}, {"member": "Ni", "note": "The finer k-mesh moved r²SCAN+rVV10's barrier from 0.91 to 1.23 eV, so it probably depends on the cell's size too.", "r²SCAN+rVV10": 1.23, "HSE06+rVV10": 0.8, "rev-vdW-DF2": 1.28, "RPBE": 1.27}, {"member": "Cu", "r²SCAN+rVV10": 1.2, "HSE06+rVV10": 1.53, "rev-vdW-DF2": 1.26, "RPBE": 1.38}, {"member": "Zn", "note": "A trap lies on the path, out of which the atom has to climb about 2.1 eV in r²SCAN+rVV10, more than the barrier from above. The finer k-mesh moved r²SCAN+rVV10's binding energy from 1.17 to 0.89 eV, so it probably depends on the cell's size too.", "r²SCAN+rVV10": 1.45, "HSE06+rVV10": 1.62, "rev-vdW-DF2": 1.71, "RPBE": 1.79}, {"member": "Ga", "note": "A trap lies on the path, out of which the atom has to climb about 2.4 eV in r²SCAN+rVV10, more than the barrier from above. The finer k-mesh moved r²SCAN+rVV10's binding energy from 3.08 to 2.79 eV, so it probably depends on the cell's size too.", "r²SCAN+rVV10": 1.46, "HSE06+rVV10": 1.44, "rev-vdW-DF2": 1.66, "RPBE": 1.68}, {"member": "Sr", "note": "The finer k-mesh moved r²SCAN+rVV10's barrier from 2.72 to 3.01 eV, so it probably depends on the cell's size too.", "r²SCAN+rVV10": 3.01, "HSE06+rVV10": 3.34, "rev-vdW-DF2": 2.47, "RPBE": 2.39}, {"member": "Y", "note": "A trap lies on the path, out of which the atom has to climb about 2.1 eV in r²SCAN+rVV10, more than the barrier from above. The finer k-mesh moved r²SCAN+rVV10's barrier from 0.68 to 0.85 eV, so it probably depends on the cell's size too.", "r²SCAN+rVV10": 0.85, "HSE06+rVV10": 1.06, "rev-vdW-DF2": 0.54, "RPBE": 0.37}, {"member": "Zr", "note": "From above the atom can stop at a height of 2.9 Å, but a way that never rises more than 0.1 eV above that leads on to a minimum that is 3.38 eV lower, in r²SCAN+rVV10 on the coarser k-mesh, if the spin changes freely. So that minimum is taken as the landing. In its deepest minimum the guest has taken the site of one Pt, which it has pushed 2.0 Å away. That minimum still counts, as that atom keeps at least half of its bonds.", "HSE06+rVV10": 2.34, "rev-vdW-DF2": 2.02, "RPBE": 2.11}, {"member": "Nb", "note": "In its deepest minimum the guest has taken the site of one Pt, which it has pushed 1.9 Å away. That minimum still counts, as that atom keeps at least half of its bonds. The finer k-mesh moved r²SCAN+rVV10's barrier from 0.82 to 1.13 eV, so it probably depends on the cell's size too.", "r²SCAN+rVV10": 1.13, "HSE06+rVV10": 1.21, "rev-vdW-DF2": 0.92, "RPBE": 1.03}, {"member": "Mo", "note": "From above the atom can stop at a height of 2.9 Å, but a way that never rises more than 0.1 eV above that leads on to a minimum that is 2.23 eV lower, in r²SCAN+rVV10 on the coarser k-mesh, if the spin changes freely. So that minimum is taken as the landing. In its deepest minimum the guest has taken the site of one Pt, which it has pushed 1.9 Å away. That minimum still counts, as that atom keeps at least half of its bonds. The finer k-mesh moved r²SCAN+rVV10's binding energy from 4.03 to 3.77 eV, so it probably depends on the cell's size too.", "r²SCAN+rVV10": 1.13, "HSE06+rVV10": 0.99, "rev-vdW-DF2": 0.95, "RPBE": 1.07}, {"member": "Ru", "note": "A trap lies on the path, out of which the atom has to climb about 1.4 eV in r²SCAN+rVV10, more than the barrier from above. The finer k-mesh moved r²SCAN+rVV10's binding energy from 4.10 to 3.77 eV, so it probably depends on the cell's size too. The finer k-mesh moved r²SCAN+rVV10's barrier from 0.37 to 0.51 eV, so it probably depends on the cell's size too.", "r²SCAN+rVV10": 0.51, "HSE06+rVV10": 0.63, "rev-vdW-DF2": 0.4, "RPBE": 0.42}, {"member": "Rh", "note": "A trap lies on the path, out of which the atom has to climb about 1.4 eV in r²SCAN+rVV10, more than the barrier from above. The finer k-mesh moved r²SCAN+rVV10's binding energy from 3.41 to 3.16 eV, so it probably depends on the cell's size too. The finer k-mesh moved r²SCAN+rVV10's barrier from 0.98 to 1.39 eV, so it probably depends on the cell's size too.", "r²SCAN+rVV10": 1.39, "HSE06+rVV10": 1.55, "rev-vdW-DF2": 1.1, "RPBE": 1.29}, {"member": "Pd", "HSE06+rVV10": 2.6, "rev-vdW-DF2": 2.14, "RPBE": 2.33}, {"member": "Cd", "note": "The finer k-mesh moved r²SCAN+rVV10's binding energy from 0.58 to 0.29 eV, so it probably depends on the cell's size too.", "r²SCAN+rVV10": 2.11, "HSE06+rVV10": 2.39, "rev-vdW-DF2": 2.1, "RPBE": 1.9}, {"member": "In", "note": "A trap lies on the path, out of which the atom has to climb about 2.0 eV in r²SCAN+rVV10, more than the barrier from above. The finer k-mesh moved r²SCAN+rVV10's binding energy from 2.27 to 1.97 eV, so it probably depends on the cell's size too.", "r²SCAN+rVV10": 1.77, "HSE06+rVV10": 1.83, "rev-vdW-DF2": 2.0, "RPBE": 2.11}, {"member": "Sn", "note": "A trap lies on the path, out of which the atom has to climb about 1.8 eV in r²SCAN+rVV10, more than the barrier from above. The finer k-mesh moved r²SCAN+rVV10's binding energy from 2.69 to 2.32 eV, so it probably depends on the cell's size too.", "r²SCAN+rVV10": 1.55, "HSE06+rVV10": 1.55, "rev-vdW-DF2": 1.55, "RPBE": 1.64}, {"member": "Sb", "note": "A trap lies on the path, out of which the atom has to climb about 2.3 eV in r²SCAN+rVV10, more than the barrier from above. The finer k-mesh moved r²SCAN+rVV10's binding energy from 1.29 to 1.04 eV, so it probably depends on the cell's size too.", "r²SCAN+rVV10": 2.21, "HSE06+rVV10": 2.25, "rev-vdW-DF2": 1.91, "RPBE": 1.88}, {"member": "Cs", "note": "The finer k-mesh moved r²SCAN+rVV10's barrier from 6.12 to 6.38 eV, so it probably depends on the cell's size too. On that mesh the guest leaves a band partly filled, which at this coverage costs an energy that a lone atom wouldn't pay.", "r²SCAN+rVV10": 6.38, "HSE06+rVV10": 6.39, "rev-vdW-DF2": 5.63, "RPBE": 5.64}, {"member": "Hf", "note": "In its deepest minimum the guest has taken the site of one Pt, which it has pushed 2.0 Å away. That minimum still counts, as that atom keeps at least half of its bonds. The finer k-mesh moved r²SCAN+rVV10's barrier from 1.23 to 1.50 eV, so it probably depends on the cell's size too.", "r²SCAN+rVV10": 1.5, "HSE06+rVV10": 1.63, "rev-vdW-DF2": 1.35, "RPBE": 1.49}, {"member": "Ta", "note": "In its deepest minimum the guest has taken the site of one Pt, which it has pushed 1.9 Å away. That minimum still counts, as that atom keeps at least half of its bonds. The finer k-mesh moved r²SCAN+rVV10's binding energy from 7.74 to 7.39 eV, so it probably depends on the cell's size too. On that mesh the guest leaves a band partly filled, which at this coverage costs an energy that a lone atom wouldn't pay.", "r²SCAN+rVV10": 1.25, "HSE06+rVV10": 1.35, "rev-vdW-DF2": 1.11, "RPBE": 1.22}, {"member": "W", "note": "From above the atom can stop at a height of 0.7 Å, but a way that never rises more than 0.1 eV above that leads on to a minimum that is 0.17 eV lower, in r²SCAN+rVV10 on the coarser k-mesh. So that minimum is taken as the landing. In its deepest minimum the guest has taken the site of one Pt, which it has pushed 2.0 Å away. That minimum still counts, as that atom keeps at least half of its bonds. The finer k-mesh moved r²SCAN+rVV10's binding energy from 5.79 to 5.49 eV, so it probably depends on the cell's size too.", "r²SCAN+rVV10": 1.06, "HSE06+rVV10": 0.91, "rev-vdW-DF2": 0.92, "RPBE": 1.01}, {"member": "Re", "note": "From above the atom can stop at a height of 0.9 Å, but a way that never rises more than 0.1 eV above that leads on to a minimum that is 0.91 eV lower, in r²SCAN+rVV10 on the coarser k-mesh, if the spin changes freely. So that minimum is taken as the landing. In r²SCAN+rVV10 the cell's moment is 3 μB at the upper landing and 1 at the top, so the barrier assumes that the spin changes freely on the way. In its deepest minimum the guest has taken the site of one Pt, which it has pushed 2.0 Å away. That minimum still counts, as that atom keeps at least half of its bonds.", "r²SCAN+rVV10": 1.25, "HSE06+rVV10": 1.33, "rev-vdW-DF2": 1.0, "RPBE": 1.16}, {"member": "Ir", "note": "A trap lies on the path, out of which the atom has to climb about 1.5 eV in r²SCAN+rVV10, more than the barrier from above. The finer k-mesh moved r²SCAN+rVV10's barrier from 0.77 to 1.05 eV, so it probably depends on the cell's size too.", "r²SCAN+rVV10": 1.05, "HSE06+rVV10": 0.91, "rev-vdW-DF2": 0.79, "RPBE": 0.92}, {"member": "Pt", "r²SCAN+rVV10": 1.65, "HSE06+rVV10": 1.68, "rev-vdW-DF2": 1.46, "RPBE": 1.54}, {"member": "Au", "note": "The finer k-mesh moved r²SCAN+rVV10's barrier from 1.67 to 1.94 eV, so it probably depends on the cell's size too. On that mesh the guest leaves a band partly filled, which at this coverage costs an energy that a lone atom wouldn't pay.", "r²SCAN+rVV10": 1.94, "HSE06+rVV10": 2.2, "rev-vdW-DF2": 1.76, "RPBE": 1.82}, {"member": "Pb", "note": "The finer k-mesh moved r²SCAN+rVV10's binding energy from 2.06 to 1.79 eV, so it probably depends on the cell's size too.", "r²SCAN+rVV10": 2.66, "HSE06+rVV10": 2.83, "rev-vdW-DF2": 2.32, "RPBE": 2.15}, {"member": "Bi", "note": "The finer k-mesh moved r²SCAN+rVV10's binding energy from 1.03 to 0.78 eV, so it probably depends on the cell's size too.", "r²SCAN+rVV10": 2.7, "HSE06+rVV10": 2.86, "rev-vdW-DF2": 2.42, "RPBE": 2.42}]}, {"quantity": "the atom's binding energy in the deepest minimum that was found at the opening with the sheet's atoms in their places, from the free atom (positive where it binds), in eV", "methods_and_checks": ["Plane-wave PAW DFT in our DFT code, on a neutral, free-standing sheet. r²SCAN+rVV10 (in TaS₂ and NbS₂, rev-vdW-DF2) relaxed the minima and paths, which the learned potential PET-MAD-S 1.6 proposed, and the other functionals are single points at its structures. The barriers are unchecked, as we found no measured one for a metal's passage through a known opening. Against related measurements, mostly on supported sheets or bulk crystals, r²SCAN+rVV10 missed two of our marks. Taking a top under the free atom's energy plus 0.3 eV as passable, it gave 4 of 5 reported outcomes (3 of them inferred with DFT's help), but not the only one that was blocked, Au at bilayer silica. For K on graphene it gave a binding 46% (0.46 eV) stronger, and a height just over 7% lower, than those on graphite, against marks of 25% and 7%. It met our marks on 6 bond lengths in graphene's holes (1.2% off on average; 4 are EXAFS fits of N-doped carbon powders) and on adatoms' sites and magnetism (5 of 6 right, but not Co's site). The search can miss a lower path or minimum. A second one, with other random starts and twice the effort, moved 5 of 58 random cases' barriers by over 0.1 eV: one down by 0.4 eV (53%), and four up by 8 to 14%. Another learned potential led DFT to a barrier over 0.1 eV lower in 2 of 27 (by 4 to 5%), and to such a deeper minimum in 1 of 28 (by 7% of its binding). Cells about twice as large moved 10 barriers by 0.05 eV on average (1.5% of their mean, but 45% of the smallest), and their binding energies by up to 7%, though the cases that depend most on the k-mesh weren't among them. In 4 cases VASP, on the same structures, differed by up to 0.02 eV in the barrier (at most 8%) and up to 0.13 eV in the binding energy (29% of that one)."], "members": [{"member": "Li", "r²SCAN+rVV10": 2.09, "HSE06+rVV10": 2.0, "rev-vdW-DF2": 2.01, "RPBE": 1.71}, {"member": "Na", "r²SCAN+rVV10": 1.71, "HSE06+rVV10": 1.61, "rev-vdW-DF2": 1.49, "RPBE": 1.22}, {"member": "Mg", "note": "The finer k-mesh moved r²SCAN+rVV10's binding energy from 2.14 to 1.88 eV, so it probably depends on the cell's size too. The finer k-mesh moved r²SCAN+rVV10's barrier from 1.25 to 1.00 eV, so it probably depends on the cell's size too.", "r²SCAN+rVV10": 1.88, "HSE06+rVV10": 1.57, "rev-vdW-DF2": 1.52, "RPBE": 1.33}, {"member": "Al", "note": "In its deepest minimum the guest has taken the site of one Pt, which it has pushed 1.6 Å away. That minimum still counts, as that atom keeps at least half of its bonds. The finer k-mesh moved r²SCAN+rVV10's binding energy from 4.45 to 4.18 eV, so it probably depends on the cell's size too.", "r²SCAN+rVV10": 4.18, "HSE06+rVV10": 4.07, "rev-vdW-DF2": 3.81, "RPBE": 3.52}, {"member": "K", "note": "The finer k-mesh moved r²SCAN+rVV10's barrier from 4.61 to 4.90 eV, so it probably depends on the cell's size too. On that mesh the guest leaves a band partly filled, which at this coverage costs an energy that a lone atom wouldn't pay.", "r²SCAN+rVV10": 2.03, "HSE06+rVV10": 1.93, "rev-vdW-DF2": 1.79, "RPBE": 1.44}, {"member": "Ca", "note": "The finer k-mesh moved r²SCAN+rVV10's barrier from 2.20 to 2.49 eV, so it probably depends on the cell's size too.", "r²SCAN+rVV10": 2.9, "HSE06+rVV10": 2.69, "rev-vdW-DF2": 2.43, "RPBE": 1.9}, {"member": "Sc", "note": "In its deepest minimum the guest has taken the site of one Pt, which it has pushed 1.8 Å away. That minimum still counts, as that atom keeps at least half of its bonds. The finer k-mesh moved r²SCAN+rVV10's barrier from 0.19 to 0.30 eV, so it probably depends on the cell's size too.", "r²SCAN+rVV10": 5.81, "HSE06+rVV10": 5.46, "rev-vdW-DF2": 5.6, "RPBE": 5.1}, {"member": "Ti", "note": "In its deepest minimum the guest has taken the site of one Pt, which it has pushed 1.9 Å away. That minimum still counts, as that atom keeps at least half of its bonds.", "r²SCAN+rVV10": 5.61, "HSE06+rVV10": 5.17, "rev-vdW-DF2": 6.04, "RPBE": 5.44}, {"member": "V", "note": "In its deepest minimum the guest has taken the site of one Pt, which it has pushed 1.7 Å away. That minimum still counts, as that atom keeps at least half of its bonds.", "r²SCAN+rVV10": 4.31, "HSE06+rVV10": 3.79, "rev-vdW-DF2": 4.52, "RPBE": 3.97}, {"member": "Cr", "note": "In its deepest minimum the guest has taken the site of one Pt, which it has pushed 1.9 Å away. That minimum still counts, as that atom keeps at least half of its bonds. The finer k-mesh moved r²SCAN+rVV10's barrier from 0.46 to 0.65 eV, so it probably depends on the cell's size too.", "r²SCAN+rVV10": 2.48, "HSE06+rVV10": 1.88, "rev-vdW-DF2": 2.76, "RPBE": 2.28}, {"member": "Mn", "note": "The finer k-mesh moved r²SCAN+rVV10's binding energy from 2.86 to 2.58 eV, so it probably depends on the cell's size too. The finer k-mesh moved r²SCAN+rVV10's barrier from 0.84 to 1.04 eV, so it probably depends on the cell's size too.", "r²SCAN+rVV10": 2.58, "HSE06+rVV10": 2.08, "rev-vdW-DF2": 2.45, "RPBE": 2.05}, {"member": "Fe", "note": "The finer k-mesh moved r²SCAN+rVV10's barrier from 0.22 to 0.12 eV, so it probably depends on the cell's size too. On that mesh the guest leaves a band partly filled, which at this coverage costs an energy that a lone atom wouldn't pay.", "r²SCAN+rVV10": 3.12, "HSE06+rVV10": 2.26, "rev-vdW-DF2": 2.99, "RPBE": 2.41}, {"member": "Co", "r²SCAN+rVV10": 2.53, "HSE06+rVV10": 1.86, "rev-vdW-DF2": 2.55, "RPBE": 1.83}, {"member": "Ni", "note": "The finer k-mesh moved r²SCAN+rVV10's barrier from 0.91 to 1.23 eV, so it probably depends on the cell's size too.", "r²SCAN+rVV10": 2.69, "HSE06+rVV10": 1.58, "rev-vdW-DF2": 2.85, "RPBE": 2.06}, {"member": "Cu", "r²SCAN+rVV10": 2.19, "HSE06+rVV10": 1.75, "rev-vdW-DF2": 1.76, "RPBE": 1.23}, {"member": "Zn", "note": "The finer k-mesh moved r²SCAN+rVV10's binding energy from 1.17 to 0.89 eV, so it probably depends on the cell's size too.", "r²SCAN+rVV10": 0.89, "HSE06+rVV10": 0.6, "rev-vdW-DF2": 0.4, "RPBE": 0.03}, {"member": "Ga", "note": "In its deepest minimum the guest has taken the site of one Pt, which it has pushed 1.5 Å away. That minimum still counts, as that atom keeps at least half of its bonds. The finer k-mesh moved r²SCAN+rVV10's binding energy from 3.08 to 2.79 eV, so it probably depends on the cell's size too.", "r²SCAN+rVV10": 2.79, "HSE06+rVV10": 2.68, "rev-vdW-DF2": 2.38, "RPBE": 1.93}, {"member": "Sr", "note": "The finer k-mesh moved r²SCAN+rVV10's barrier from 2.72 to 3.01 eV, so it probably depends on the cell's size too.", "r²SCAN+rVV10": 2.78, "HSE06+rVV10": 2.67, "RPBE": 1.71}, {"member": "Y", "note": "In its deepest minimum the guest has taken the site of one Pt, which it has pushed 1.8 Å away. That minimum still counts, as that atom keeps at least half of its bonds. The finer k-mesh moved r²SCAN+rVV10's barrier from 0.68 to 0.85 eV, so it probably depends on the cell's size too.", "r²SCAN+rVV10": 6.07, "HSE06+rVV10": 6.05, "rev-vdW-DF2": 5.83, "RPBE": 5.26}, {"member": "Zr", "note": "In its deepest minimum the guest has taken the site of one Pt, which it has pushed 2.0 Å away. That minimum still counts, as that atom keeps at least half of its bonds.", "r²SCAN+rVV10": 7.23, "HSE06+rVV10": 7.49, "rev-vdW-DF2": 7.48, "RPBE": 6.74}, {"member": "Nb", "note": "In its deepest minimum the guest has taken the site of one Pt, which it has pushed 1.9 Å away. That minimum still counts, as that atom keeps at least half of its bonds. The finer k-mesh moved r²SCAN+rVV10's barrier from 0.82 to 1.13 eV, so it probably depends on the cell's size too.", "r²SCAN+rVV10": 5.93, "HSE06+rVV10": 5.85, "rev-vdW-DF2": 6.4, "RPBE": 5.5}, {"member": "Mo", "note": "In its deepest minimum the guest has taken the site of one Pt, which it has pushed 1.9 Å away. That minimum still counts, as that atom keeps at least half of its bonds. The finer k-mesh moved r²SCAN+rVV10's binding energy from 4.03 to 3.77 eV, so it probably depends on the cell's size too.", "r²SCAN+rVV10": 3.77, "HSE06+rVV10": 3.54, "rev-vdW-DF2": 4.54, "RPBE": 3.6}, {"member": "Ru", "note": "In its deepest minimum the guest has taken the site of one Pt, which it has pushed 1.9 Å away. That minimum still counts, as that atom keeps at least half of its bonds. The finer k-mesh moved r²SCAN+rVV10's binding energy from 4.10 to 3.77 eV, so it probably depends on the cell's size too. The finer k-mesh moved r²SCAN+rVV10's barrier from 0.37 to 0.51 eV, so it probably depends on the cell's size too.", "r²SCAN+rVV10": 3.77, "HSE06+rVV10": 3.03, "rev-vdW-DF2": 4.54, "RPBE": 3.57}, {"member": "Rh", "note": "In its deepest minimum the guest has taken the site of one Pt, which it has pushed 2.0 Å away. That minimum still counts, as that atom keeps at least half of its bonds. The finer k-mesh moved r²SCAN+rVV10's binding energy from 3.41 to 3.16 eV, so it probably depends on the cell's size too. The finer k-mesh moved r²SCAN+rVV10's barrier from 0.98 to 1.39 eV, so it probably depends on the cell's size too.", "r²SCAN+rVV10": 3.16, "HSE06+rVV10": 2.44, "rev-vdW-DF2": 3.73, "RPBE": 2.81}, {"member": "Pd", "r²SCAN+rVV10": 2.71, "HSE06+rVV10": 2.2, "rev-vdW-DF2": 2.43, "RPBE": 1.72}, {"member": "Cd", "note": "The finer k-mesh moved r²SCAN+rVV10's binding energy from 0.58 to 0.29 eV, so it probably depends on the cell's size too.", "r²SCAN+rVV10": 0.29, "HSE06+rVV10": 0.26, "rev-vdW-DF2": 0.08, "RPBE": -0.4}, {"member": "In", "note": "In its deepest minimum the guest has opened a bond of the sheet, and pushed one Pt 1.5 Å from its site. That minimum still counts, as each atom keeps at least half of its bonds. The finer k-mesh moved r²SCAN+rVV10's binding energy from 2.27 to 1.97 eV, so it probably depends on the cell's size too.", "r²SCAN+rVV10": 1.97, "HSE06+rVV10": 1.95, "rev-vdW-DF2": 1.59, "RPBE": 0.99}, {"member": "Sn", "note": "In its deepest minimum the guest has taken the site of one Pt, which it has pushed 1.6 Å away. That minimum still counts, as that atom keeps at least half of its bonds. The finer k-mesh moved r²SCAN+rVV10's binding energy from 2.69 to 2.32 eV, so it probably depends on the cell's size too.", "r²SCAN+rVV10": 2.32, "HSE06+rVV10": 2.4, "rev-vdW-DF2": 2.15, "RPBE": 1.47}, {"member": "Sb", "note": "In r²SCAN+rVV10 a minimum with an atom of the sheet out of its place lies 0.26 eV deeper. The finer k-mesh moved r²SCAN+rVV10's binding energy from 1.29 to 1.04 eV, so it probably depends on the cell's size too.", "r²SCAN+rVV10": 1.04, "HSE06+rVV10": 1.22, "rev-vdW-DF2": 1.26, "RPBE": 0.42}, {"member": "Cs", "note": "The finer k-mesh moved r²SCAN+rVV10's barrier from 6.12 to 6.38 eV, so it probably depends on the cell's size too. On that mesh the guest leaves a band partly filled, which at this coverage costs an energy that a lone atom wouldn't pay.", "r²SCAN+rVV10": 2.22, "HSE06+rVV10": 2.14, "rev-vdW-DF2": 1.95, "RPBE": 1.55}, {"member": "Hf", "note": "In its deepest minimum the guest has taken the site of one Pt, which it has pushed 2.0 Å away. That minimum still counts, as that atom keeps at least half of its bonds. The finer k-mesh moved r²SCAN+rVV10's barrier from 1.23 to 1.50 eV, so it probably depends on the cell's size too.", "r²SCAN+rVV10": 7.87, "HSE06+rVV10": 7.85, "rev-vdW-DF2": 7.52, "RPBE": 6.9}, {"member": "Ta", "note": "In its deepest minimum the guest has taken the site of one Pt, which it has pushed 1.9 Å away. That minimum still counts, as that atom keeps at least half of its bonds. The finer k-mesh moved r²SCAN+rVV10's binding energy from 7.74 to 7.39 eV, so it probably depends on the cell's size too. On that mesh the guest leaves a band partly filled, which at this coverage costs an energy that a lone atom wouldn't pay.", "r²SCAN+rVV10": 7.39, "HSE06+rVV10": 7.23, "rev-vdW-DF2": 7.39, "RPBE": 6.65}, {"member": "W", "note": "In its deepest minimum the guest has taken the site of one Pt, which it has pushed 2.0 Å away. That minimum still counts, as that atom keeps at least half of its bonds. The finer k-mesh moved r²SCAN+rVV10's binding energy from 5.79 to 5.49 eV, so it probably depends on the cell's size too.", "r²SCAN+rVV10": 5.49, "HSE06+rVV10": 5.36, "rev-vdW-DF2": 6.01, "RPBE": 5.04}, {"member": "Re", "note": "In its deepest minimum the guest has taken the site of one Pt, which it has pushed 2.0 Å away. That minimum still counts, as that atom keeps at least half of its bonds.", "r²SCAN+rVV10": 4.56, "HSE06+rVV10": 4.14, "rev-vdW-DF2": 4.64, "RPBE": 3.8}, {"member": "Ir", "note": "In r²SCAN+rVV10 a minimum with an atom of the sheet out of its place lies 0.37 eV deeper. In its deepest minimum the guest has taken the site of one Pt, which it has pushed 2.1 Å away. That minimum still counts, as that atom keeps at least half of its bonds. The finer k-mesh moved r²SCAN+rVV10's barrier from 0.77 to 1.05 eV, so it probably depends on the cell's size too.", "r²SCAN+rVV10": 4.43, "HSE06+rVV10": 4.14, "rev-vdW-DF2": 4.73, "RPBE": 3.74}, {"member": "Pt", "note": "In r²SCAN+rVV10 a minimum with an atom of the sheet out of its place lies 0.34 eV deeper.", "r²SCAN+rVV10": 3.54, "HSE06+rVV10": 3.18, "rev-vdW-DF2": 3.51, "RPBE": 2.58}, {"member": "Au", "note": "The finer k-mesh moved r²SCAN+rVV10's barrier from 1.67 to 1.94 eV, so it probably depends on the cell's size too. On that mesh the guest leaves a band partly filled, which at this coverage costs an energy that a lone atom wouldn't pay.", "r²SCAN+rVV10": 1.54, "HSE06+rVV10": 1.36, "rev-vdW-DF2": 1.39, "RPBE": 0.7}, {"member": "Pb", "note": "The finer k-mesh moved r²SCAN+rVV10's binding energy from 2.06 to 1.79 eV, so it probably depends on the cell's size too.", "r²SCAN+rVV10": 1.79, "HSE06+rVV10": 1.98, "rev-vdW-DF2": 1.85, "RPBE": 1.1}, {"member": "Bi", "note": "The finer k-mesh moved r²SCAN+rVV10's binding energy from 1.03 to 0.78 eV, so it probably depends on the cell's size too.", "r²SCAN+rVV10": 0.78, "HSE06+rVV10": 1.02, "rev-vdW-DF2": 1.09, "RPBE": 0.21}]}]}